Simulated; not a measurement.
{"formula": "Zr3O3N2", "space_group": "Cm", "property": "orbital make-up of the electronic states", "method": {"name": "r²SCAN, with Löwdin's projections of the states", "program": "our DFT code", "known_error": "In our tests on 61 crystals, our DFT code and VASP agreed within 0.05 eV on a centre and 1 point on a share nine times in ten, but another choice of orbitals often changes a share by 10 to 60% of itself, and typically moves a centre by 0.1 eV, or by 0.3 for an early metal's d and 0.7 for a metal's p."}, "notes": ["Our DFT code projects the states on free atoms' orbitals, made orthogonal by Löwdin's method, and our own script averages over energy, so counts and shares are approximate.", "A shell's centre is the mean energy of the middle 80% of its filled states, over all its element's atoms, and its marks are the means around their 10% and 90% points. Its count includes its share of the bonds, so a formally empty shell has one too.", "What a shell has below the lowest energy that is counted, as in the 2s bands of N, O and F, is left out, so its count can be short.", "Energies are from the valence-band top, and states are counted down to −12 eV. A shell may have gaps between its marks, so its centre is a mean and needn't be a level. Weight in a distant band can pull a mark far out, and the centre too.", "The shares of the highest filled and the lowest empty state are means over any states that are degenerate with them. Those within 0.3 eV can differ, since a flatter band nearby can outweigh that state.", "The rest of the states lies in shells that aren't named, such as most elements' outer s, or in no orbital, as between the atoms. Most metals' empty p shells aren't projected on, so their neighbours' counts and shares take in part of that weight.", "The remaining notes are on the crystal's structure and ground state.", "The gap in r²SCAN is typically 20 to 30% too narrow, by our tests."], "values": {"filled_shells": {"Zr 4d": {"electrons_per_atom": 1.9, "centre_eV": -3.31, "lower_mark_eV": -4.9, "upper_mark_eV": -1.3}, "O 2p": {"electrons_per_atom": 4.9, "centre_eV": -3.41, "lower_mark_eV": -4.9, "upper_mark_eV": -1.5}, "N 2p": {"electrons_per_atom": 4.2, "centre_eV": -1.72, "lower_mark_eV": -3.7, "upper_mark_eV": -0.4}}, "shares_within_0.3_eV_of_the_valence_band_top_percent": {"N 2p": 76, "O 2p": 11, "Zr 4d": 9, "the rest": 5}, "shares_within_0.3_eV_of_the_conduction_band_bottom_percent": {"Zr 4d": 94, "N 2p": 2, "O 2p": 2, "the rest": 1}, "shares_of_the_highest_filled_state_percent": {"N 2p": 80, "O 2p": 9, "Zr 4d": 7, "the rest": 5}, "shares_of_the_lowest_empty_state_percent": {"Zr 4d": 99, "the rest": 1}}, "structure": {"cell": {"a": 10.598, "b": 4.053, "c": 10.655, "beta": 90.39}, "sites": [["Zr", "2a", 0, 0, 0], ["Zr", "2a", 0.0025, 0, 0.3707], ["Zr", "2a", 0.0472, 0, 0.6823], ["Zr", "2a", 0.665, 0, 0.1903], ["Zr", "2a", 0.7147, 0, 0.4939], ["Zr", "2a", 0.7172, 0, 0.8711], ["O", "2a", 0.5504, 0, 0.0058], ["O", "2a", 0.6103, 0, 0.6866], ["O", "2a", 0.8093, 0, 0.0461], ["O", "2a", 0.8124, 0, 0.3188], ["O", "2a", 0.8975, 0, 0.8156], ["O", "2a", 0.9018, 0, 0.5502], ["N", "2a", 0.0934, 0, 0.1784], ["N", "2a", 0.153, 0, 0.8607], ["N", "2a", 0.1578, 0, 0.5159], ["N", "2a", 0.5596, 0, 0.3595]], "relaxed_in": "r²SCAN", "starting_structure": "a calculated one from the Materials Project"}, "ground_state": {"method": "r²SCAN", "program": "our DFT code", "energy_above_hull_meV_per_atom": 3, "magnetic_order": "none"}, "run_times": {"this_property": ["Our DFT code, r²SCAN single point with density of states (16 atoms, 147 k-points, 1,350-point k-mesh for the density of states): 81 s on 16 vCPUs (AMD EPYC)."]}}